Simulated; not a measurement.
{"formula": "KHg2(SO3)Cl3", "space_group": "Cmc2_1", "property": "electric field gradients and quadrupole couplings", "method": {"name": "r²SCAN+rVV10", "program": "dft", "known_error": "These runs use's own PAW data, which differ from the ground state's."}, "notes": ["The gradients are for atoms at rest. Vzz is the tensor's principal value of largest size. A coupling is the size of eQVzz/h, for the isotope's tabulated quadrupole moment Q (Stone, IAEA, INDC(NDS)-0833, 2021). A site's number counts its element's sites in the structure's order.", "Spin–orbit coupling is left out, which can move the gradients at and beside Hg. In our tests it moved some heavy elements' by next to nothing, and Bi's in Bi₂Se₃ by over half.", "The remaining notes are on the crystal's structure and ground state.", "The gap in r²SCAN+rVV10 is typically 20 to 30% too narrow, by our tests."], "values": {"sites": {"K": {"Vzz_1e21_V_per_m2": -2.2, "asymmetry": 0.4, "isotope": "39K", "quadrupole_coupling_size_MHz": 3.21, "highest_NQR_line_MHz": 1.65}, "Hg1": {"Vzz_1e21_V_per_m2": -54.3, "asymmetry": 0.22, "Vzz_axis": "along its bonds to Cl and S", "isotope": "201Hg", "quadrupole_coupling_size_MHz": 508, "highest_NQR_line_MHz": 256}, "Hg2": {"Vzz_1e21_V_per_m2": -51.4, "asymmetry": 0.06, "Vzz_axis": "towards a neighbouring Cl", "isotope": "201Hg", "quadrupole_coupling_size_MHz": 481, "highest_NQR_line_MHz": 241}, "S": {"Vzz_1e21_V_per_m2": -2.2, "asymmetry": 0.67, "isotope": "33S", "quadrupole_coupling_size_MHz": 3.69, "highest_NQR_line_MHz": 1.98}, "Cl1": {"Vzz_1e21_V_per_m2": 15.5, "asymmetry": 0.01, "isotope": "35Cl", "quadrupole_coupling_size_MHz": 30.6, "highest_NQR_line_MHz": 15.3}, "Cl2": {"Vzz_1e21_V_per_m2": 23.2, "asymmetry": 0.03, "isotope": "35Cl", "quadrupole_coupling_size_MHz": 45.8, "highest_NQR_line_MHz": 22.9}, "Cl3": {"Vzz_1e21_V_per_m2": 19.8, "asymmetry": 0.24, "isotope": "35Cl", "quadrupole_coupling_size_MHz": 39.0, "highest_NQR_line_MHz": 19.7}, "O1": {"Vzz_1e21_V_per_m2": 11.8, "asymmetry": 0.18, "isotope": "17O", "quadrupole_coupling_size_MHz": 7.31, "highest_NQR_line_MHz": 2.18}, "O2": {"Vzz_1e21_V_per_m2": 12.2, "asymmetry": 0.26, "isotope": "17O", "quadrupole_coupling_size_MHz": 7.55, "highest_NQR_line_MHz": 2.24}}}, "structure": {"cell": {"a": 5.812, "b": 21.421, "c": 6.776}, "sites": [["K", "4a", 0, 0.2359, 0], ["Hg", "4a", 0, 0.06, 0.4668], ["Hg", "4a", 0, 0.4001, 0.3641], ["S", "4a", 0, 0.1682, 0.5502], ["Cl", "4a", 0, 0.0522, 0.9426], ["Cl", "4a", 0, 0.3448, 0.6578], ["Cl", "4a", 0, 0.4645, 0.0849], ["O", "4a", 0, 0.2073, 0.3743], ["O", "8b", 0.2092, 0.1775, 0.671]], "relaxed_in": "r²SCAN+rVV10", "starting_structure": "a calculated one from the Materials Project"}, "ground_state": {"method": "r²SCAN+rVV10", "program": "dft", "energy_above_hull_meV_per_atom": 55, "magnetic_order": "none"}, "notes_on_the_results": {"notes": ["We haven't compared a gradient at Hg1 and Hg2 with measurement, so the known error doesn't cover it."]}, "run_times": {"this_property": ["r²SCAN+rVV10 single point with electric field gradients (20 atoms, 100 k-points): 51 s on 4 vCPUs (Intel Xeon)."]}}